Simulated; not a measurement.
{"formula": "Ba3AmTa2O9", "space_group": "P-3m1", "property": "Bader charges", "method": {"name": "r²SCAN, with Bader's analysis of the density", "program": "our DFT code", "known_error": "In our tests on over 100 crystals, our DFT code's and VASP's mean charges of an element differed by 0.01 e in the median, and by about 0.3 e at most, in perchlorates, where our DFT code's match a calculation with all the electrons."}, "notes": ["Sites are numbered by element in the order of the structure's list, and are given only where an element's atoms differ by 0.05 e or more.", "A Bader charge is not an oxidation state: in a salt it's usually smaller, and in an alloy it also counts how the atoms share the space.", "Our own script averages the atoms' charges, and gives any maximum of the density on a bond between two like atoms of a non-metal or metalloid to those atoms.", "Electrons between the atoms, as in an electride, count as an atom's unless the density has a maximum there.", "The values leave out spin–orbit coupling.", "The remaining notes are on the crystal's structure and ground state.", "Nearly all the compounds of Am from which the hull is built are copies of like elements' compounds, so a missing competing phase is likelier than usual.", "A partly filled 5f shell has several states in r²SCAN, and a calculation can end in one that is up to 0.1 eV per atom above the lowest, with another gap and another ranking of the magnetic orders. In our tests against measurement, r²SCAN bound trivalent americium too weakly, by about 0.8 eV for each Am atom, and tetravalent by 0.4. So it can make americium divalent where it really isn't.", "The ground state's moments on americium are the spins alone, without the orbital moments that spin–orbit coupling brings. In trivalent americium, the usual kind, the orbital moment cancels the spin, so americium may really have no moment.", "r²SCAN puts the filled 5f levels of americium too high and the empty ones too low, which can close a gap, and then makes its magnetic order unreliable.", "Without a U, r²SCAN can turn an insulating oxide or halide with moments into a metal.", "r²SCAN can give a metal moments that are too large, or that the real one lacks, and can choose the wrong order."], "values": {"mean_charges_e": {"Ba": 1.58, "Am": 1.77, "Ta": 2.89, "O": -1.37}, "charges_of_unlike_sites_e": {"O1": -1.4, "O2": -1.35}, "mean_basin_volumes_Å3": {"Ba": 23.3, "Am": 17.7, "Ta": 9.2, "O": 13.8}}, "structure": {"cell": {"a": 5.968, "c": 7.471}, "sites": [["Ba", "1a", 0, 0, 0], ["Ba", "2d", "1/3", "2/3", 0.3216], ["Am", "1b", 0, 0, 0.5], ["Ta", "2d", "1/3", "2/3", 0.8382], ["O", "3e", 0.5, 0, 0], ["O", "6i", 0.1785, 0.8215, 0.6942]], "relaxed_in": "r²SCAN", "starting_structure": "a guess, made by putting other elements into another crystal's structure, with its cell estimated from like compounds, by learned potentials and a fit to DFT's volumes"}, "ground_state": {"method": "r²SCAN", "program": "our DFT code", "energy_above_hull_meV_per_atom": 8, "magnetic_order": "ferromagnetic"}, "notes_on_the_results": {"notes": ["The remaining notes are on the crystal's structure and ground state.", "Spin–orbit coupling takes the ground state's density of states at the Fermi level from 0.22 to 0.08 per eV per atom."]}, "run_times": {"this_property": ["Our DFT code, r²SCAN single point with Bader charges (15 atoms, 576 k-points, spin-polarised): 62 s on 16 vCPUs (Intel Xeon)."]}}